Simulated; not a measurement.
{"formula": "Sb4O4(SO4)(OH)2", "space_group": "Pca2_1", "property": "relaxed structure and formation energy", "method": {"name": "r²SCAN", "program": "dft", "known_error": "On oxides and halides in our tests, it missed measured formation enthalpies by 0.07 eV per atom and volumes by 1% on average. Its competing phases and elements may have used any of our builds. Put on one zero, their energies agreed within 0.13 meV per atom in nine of ten, but about one magnetic run in fifty ended in another state."}, "notes": ["The values with spin–orbit coupling rest on a further run, with no atom moved. All the others leave it out.", "The hull is built from a list of measured and predicted phases of these elements, in the same method. Most of those were relaxed by a learned potential and then loosely by DFT, which in a few left the potential's cell as it was.", "A label such as Sb1 counts that element's sites, in the structure's order.", "Our list of phases has no other structure of this formula, so none was compared.", "The gap in r²SCAN is typically 20 to 30% too narrow, by our tests."], "structure": {"cell": {"a": 5.803, "b": 11.307, "c": 15.024}, "sites": [["Sb", "4a", 0.021, 0.1382, 0], ["Sb", "4a", 0.0527, 0.3586, 0.484], ["Sb", "4a", 0.1034, 0.4123, 0.1587], ["Sb", "4a", 0.1543, 0.0928, 0.3188], ["O", "4a", 0.0383, 0.2916, 0.7703], ["O", "4a", 0.0719, 0.0104, 0.8844], ["O", "4a", 0.1162, 0.4904, 0.5861], ["O", "4a", 0.1542, 0.8879, 0.2201], ["O", "4a", 0.1479, 0.7516, 0.8177], ["O", "4a", 0.1848, 0.294, 0.0669], ["O", "4a", 0.2043, 0.1922, 0.428], ["O", "4a", 0.2235, 0.0369, 0.0714], ["O", "4a", 0.2266, 0.698, 0.6636], ["O", "4a", 0.2198, 0.4475, 0.9134], ["H", "4a", 0.1413, 0.3976, 0.8703], ["H", "4a", 0.1385, 0.9846, 0.111], ["S", "4a", 0.1817, 0.7623, 0.2441]], "relaxed_in": "r²SCAN", "before_relaxation": {"source": "a measured one from the Crystallography Open Database", "space_group": "Pca2_1", "cell": {"a": 5.766, "b": 11.274, "c": 14.887}, "sites": [["Sb", "4a", 0.0211, 0.1404, 0], ["Sb", "4a", 0.0483, 0.3588, 0.4827], ["Sb", "4a", 0.1083, 0.4126, 0.1586], ["Sb", "4a", 0.1526, 0.0922, 0.3178], ["O", "4a", 0.0373, 0.2974, 0.7651], ["O", "4a", 0.0762, 0.0081, 0.8843], ["O", "4a", 0.1178, 0.4931, 0.5858], ["O", "4a", 0.14, 0.8877, 0.2215], ["O", "4a", 0.1475, 0.7505, 0.8188], ["O", "4a", 0.1923, 0.2974, 0.0679], ["O", "4a", 0.1994, 0.1912, 0.4287], ["O", "4a", 0.2144, 0.0373, 0.0677], ["O", "4a", 0.2258, 0.7015, 0.6601], ["O", "4a", 0.2277, 0.4485, 0.9087], ["H", "4a", 0.163, 0.399, 0.861], ["H", "4a", 0.199, 0.987, 0.121], ["S", "4a", 0.178, 0.7595, 0.2417]]}}, "values": {"formation_energy_eV_per_atom": -1.369, "energy_above_hull_meV_per_atom": 0, "cohesive_energy_eV_per_atom": 4.09, "band_gap_eV": 3.92, "gap_is_direct": true, "least_direct_gap_eV": 3.92, "density_g_per_cm3": 4.59, "volume_Å3_per_atom": 14.5, "magnetic_order": "none", "formation_energy_with_spin_orbit_eV_per_atom": -1.36, "band_gap_with_spin_orbit_eV": 3.88, "least_direct_gap_with_spin_orbit_eV": 3.88, "dimensions_of_bonding": 3, "is_polar": true, "nearest_neighbours_Å": {"O–H": 0.97, "O–S": 1.47, "Sb–O": 1.96}, "neighbours": {"Sb1": "5 O (4 at 1.96 to 2.28 and 1 at 2.84 Å) [1 more O at 3.40 Å]", "Sb2 and Sb3": "4 O at 1.97 to 2.29 Å [SbO₄, all to one side, with angles of 69 to 151°; more O from 2.90 Å]", "Sb4": "5 O (3 at 2.01 to 2.09 and 2 at 2.48 to 2.75 Å) [1 more O at 2.96 Å]", "O1": "1 S at 1.47 Å", "O2, O3 and O6": "3 Sb at 1.98 to 2.28 Å", "O4 and O5": "1 S at 1.47 to 1.49 Å and 1 Sb at 2.48 to 2.75 Å (S–O–Sb 115 to 133°)", "O7": "3 Sb (1 at 2.01, 1 at 2.02 and 1 at 2.24 Å)", "O8": "1 H at 0.97 Å and 2 Sb at 1.96 and 2.84 Å (Sb–O–Sb 124°)", "O9": "1 S at 1.51 Å and 1 Sb at 2.29 Å (S–O–Sb 126°)", "O10": "1 H at 0.97 Å and 1 Sb at 1.97 Å", "H1": "1 O at 0.97 Å, facing 1 O at 2.01 Å (O–H···O 169°)", "H2": "1 O at 0.97 Å, facing 1 O at 1.97 Å (O–H···O 145°)", "S": "4 O (2 at 1.47, 1 at 1.49 and 1 at 1.51 Å)"}, "shortest_distances_of_other_pairs_Å": {"Sb–Sb": 3.35}, "lowest_mixture_of_other_formulas": [{"formula": "Sb6O7(SO4)2", "space_group": "Ccc2", "share_of_atoms": 0.564, "formation_energy_eV_per_atom": -1.435, "structure_is_from": "the Materials Project"}, {"formula": "SbO2", "space_group": "C2/c", "share_of_atoms": 0.235, "formation_energy_eV_per_atom": -1.499, "structure_is_from": "the Materials Project"}, {"formula": "H2O", "space_group": "Cmc2_1", "share_of_atoms": 0.176, "formation_energy_eV_per_atom": -1.045, "structure_is_from": "the Materials Project"}, {"formula": "Sb2OS2", "space_group": "P-1", "share_of_atoms": 0.025, "formation_energy_eV_per_atom": -0.678, "structure_is_from": "the Materials Project"}], "energy_above_that_mixture_meV_per_atom": -7}, "measured": ["Measured at an unlisted temperature: a = 5.756 Å, b = 11.254 Å and c = 14.863 Å (Roper et al., American Mineralogist 100, 602, 2015; COD 9017091). The relaxed volume is 2.4% larger. In the measured cell, the relaxed fractional coordinates put every atom but H within 0.09 Å of its measured place, and every H within 0.28 Å. A measured place of H is often rough, above all where it was found with X-rays, which hardly see H and put it too near the atom that it is bonded to.", "The calculation began from the structure of COD 9000781 (American Mineralogist 65, 931, 1980).", "Measured: density 4.69 g/cm³ (klebelsbergite, calculated from X-ray cell).", "Measured: density 4.62 g/cm³ (klebelsbergite, measured specific gravity).", "Measured: density 4.62 g/cm³ (klebelsbergite).", "Measured: volume 14.16 Å³/atom (diffraction).", "Measured: volume 14.23 Å³/atom (diffraction)."], "notes_on_the_results": {"notes": ["DFT reaches this structure both by itself and after a learned potential has taken the relaxation's first steps. No distortion of lower symmetry was looked for, except any that an order of spins or orbitals brings, so the crystal may be unstable against one.", "Through its 4 to 5 O, each Sb shares edges with 1 to 2 Sb, and corners with 2 to 4 Sb (Sb–O–Sb 115 to 138°) and 0 to 2 S. Through its 4 O, S shares corners with 3 Sb.", "The formation energy is relative to rhombohedral Sb, O₂ molecules, H₂ molecules and orthorhombic S₈.", "The relaxed crystal is itself among the listed phases, one from the Materials Project, and the Materials Project or the COD lists a sample in its space group.", "No moments survive from a start with parallel spins.", "The band gap is direct, at Γ."]}, "run_times": {"relaxation_and_ground_state": ["The learned potential PET-MAD, first guess at the structure, which DFT may not use (68 atoms): 27 s on 4 vCPUs (AMD EPYC).", "r²SCAN single point, 3 runs (68 atoms): from 23 s (8 k-points, spin-polarised) to 26 s (40 k-points) on 16 vCPUs (AMD EPYC), summing to 75 s.", "r²SCAN single point (68 atoms, 8 k-points): 29 s on 4 vCPUs (AMD EPYC).", "r²SCAN relaxation, 2 runs (68 atoms, 8 k-points, 12 steps): 34 to 35 s each on 16 vCPUs (AMD EPYC).", "r²SCAN single point with band energies, 2 runs (68 atoms, 8 k-points): 15 s (bands at 4 k-points) and 55 s (bands at 39 k-points) on 16 vCPUs (AMD EPYC).", "r²SCAN+SOC single point with band energies (68 atoms, 8 k-points, bands at 10 k-points): 1.9 min on 16 vCPUs (AMD EPYC).", "Together these used 91 vCPU-minutes."]}}